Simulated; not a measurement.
{"formula": "NaAgPuBr6", "space_group": "P-31c", "property": "effective masses", "method": {"name": "r²SCAN+rVV10 without spin–orbit coupling or phonons, as the bare bands' conductivity masses, averaged over each edge's carriers at 300 K", "program": "The DFT code and BoltzTraP2 26.3.1"}, "notes": ["A carrier's mass is the harmonic mean over directions.", "The distance to the next band is the least at one k-point, among the states within 0.1 eV of the edge.", "A density-of-states mass is that of one band with both spins which would hold as many carriers.", "The moments are held in their order, which a real crystal may have lost at 300 K. Another order, even of nearly the same energy, can halve or double a heavy mass.", "In reality an actinide's 5f bands are much changed by spin–orbit coupling and by correlation, which are left out, so the figures for any edge that is made of them are only a rough guide.", "The remaining notes are on the crystal's structure and ground state.", "A partly filled 5f shell has several states in r²SCAN, and a calculation can end in one that is up to 0.1 eV per atom above the lowest, with another gap and another ranking of the magnetic orders.", "r²SCAN puts the filled 5f levels of plutonium too high and the empty ones too low, so the real gap may be much wider than r²SCAN's, as it was by 1.5 to 2 eV in our tests of three dioxides.", "r²SCAN+rVV10 can choose the wrong magnetic order, or give one to a crystal that really has none."], "caution": "Some of these results are doubtful; see the notes after them.", "values": {"electron_mass_mₑ": 9.5, "electron_masses_by_direction_mₑ": {"in the ab plane": 23, "along c": 4.3}, "electron_density_of_states_mass_mₑ": 6.3, "effective_density_of_conduction_states_at_300_K_per_cm3": 4e+20, "conduction_bottom_at": "Γ", "distance_to_the_next_conduction_band_of_its_spin_eV": 0.0, "distance_to_the_conduction_bottom_of_the_other_spin_eV": 1.3, "hole_mass_mₑ": 3.2, "hole_masses_by_direction_mₑ": {"in the ab plane": 3.1, "along c": 3.4}, "hole_density_of_states_mass_mₑ": 3.8, "effective_density_of_valence_states_at_300_K_per_cm3": 1.8e+20, "valence_top_at": "M", "distance_to_the_next_valence_band_of_its_spin_eV": 0.0, "distance_to_the_valence_top_of_the_other_spin_eV": 0.1}, "structure": {"cell": {"a": 7.021, "c": 12.717}, "sites": [["Na", "2c", "1/3", "2/3", 0.25], ["Ag", "2b", 0, 0, 0], ["Pu", "2d", "2/3", "1/3", 0.25], ["Br", "12i", 0.0164, 0.3473, 0.622]], "relaxed_in": "r²SCAN+rVV10", "starting_structure": "a calculated one from the Alexandria database"}, "ground_state": {"method": "r²SCAN+rVV10", "program": "dft", "energy_above_hull_meV_per_atom": 10, "magnetic_order": "ferromagnetic"}, "notes_on_the_results": {"notes": ["The gap of these bands, 0.57 eV, is well under HSE06's, 1.53, so their edges may be other states than the real ones, or have other shapes.", "The remaining notes are on the crystal's structure and ground state.", "The ground state's moments on plutonium are the spins alone, without the orbital moments that spin–orbit coupling brings. The real moments on plutonium, and their order, may be quite different, or they may vanish."], "on_the_method": {"known_error": "We have no test on magnets or on bands as narrow as its electrons' and holes', whose masses depend strongly on the functional, and whose real carriers often hop as small polarons."}}, "run_times": {"this_property": ["r²SCAN+rVV10 single point with band energies, 5 runs (18 atoms, 108 k-points, spin-polarised): from 74 s (bands at 24 k-points) to 4.3 min (bands at 320 k-points) on 16 vCPUs (Intel Xeon), summing to 14 min.", "BoltzTraP2, band interpolation and Boltzmann transport (18 atoms, 17 bands, 268 irreducible k-points): 6 s on 4 vCPUs (AMD EPYC).", "Together these used 3.7 vCPU-hours."]}}